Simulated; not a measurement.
{"film": "amorphous In–Ga–Zn oxide (In:Ga:Zn = 10:1:1)", "defect": "an oxygen vacancy", "series": "Oxygen vacancies in amorphous In–Ga–Zn oxide (In:Ga:Zn = 10:1:1), from site to site", "method": "Plane-wave PAW DFT in our DFT code, at the one k-point (¼, ¼, ¼) and at the film's own fixed lattice. r²SCAN found the structures, with the middle of a smooth cutoff at 330 eV in the searches and then at 540 eV. HSE06, DD-PBE0 and HISS are single points at those structures, at 510 eV. DD-PBE0 has 1/ε∞ = 0.25 of exact exchange, by the film's calculated ε∞, and HISS is a double range-separated hybrid. An even number of electrons was relaxed without spin, and then tested for a lower magnetic state in r²SCAN, but in the hybrids only at saddles with a narrow gap. \"HSE06, relaxed\" is no single point, but has each structure converged again in HSE06. At each charge DFT relaxed starting structures about the site, and for a full shell that stayed there a learned potential proposed more. The lowest form at the site was taken, which needn't be the lowest in the cell. Where hops were searched, it then settled, step by step, into any lower minimum that it reaches with its electrons kept, either over less than 0.2 eV or, if that minimum is no hop away, by a way no higher than its lowest hop. Values are for the settled form unless they say otherwise. A vacancy lies at that O site of the perfect film which is left over when all O are matched to those by the least movement, so it can move while trapped electrons stay on some of the same metals. An ionised one often settles at another site, and its main level then includes that move. Annealing, which wasn't done, would let an ionised one find lower sites and the glass close up further about it, and so raise its levels. A formation energy has the Fermi level at the conduction edge, counts O from ½O₂ and H from ½H₂ at rest, and has Kumagai and Oba's correction for a charge's images. A level (q/q′) is the Fermi level at which those charges tie. Levels are counted from the same method's conduction edge in the perfect cell, with its atoms at rest, so a negative one is in the gap and a positive one in the band. That edge is at Γ, from a 2×2×2 mesh. Electrons that spread over more than a quarter of the atoms are the band's, and give no value. Atoms' shares and charges, lengths and harmonic wavenumbers are r²SCAN's. A free energy adds the ideal gas and three modes for each atom that comes or goes, and no other change in the film's vibrations or edges. To see whether the glass itself had relaxed, each full shell's form was undone, with any missing O put back in the best of up to 25 holes. A form one hop away wasn't, and may include such a gain. It's the end of one of the lowest few hops, and others may end lower. In, Ga and Zn count as bonded to O within 2.65, 2.35 and 2.5 Å, and to H within 2.45, 2.2 and 2.25. A bond to O is broken or made if it passes that by 0.15 Å on both sides. Coordinates are in Å from the O, the vacant site, the H or the middle of two H.", "film's_making": "The film is modelled by 7 cubic, periodic and stoichiometric cells of 177 atoms, with no surface and no hydrogen of their own. A learned potential cooled each from a melt, at 30 K/ps from 1,900 to 700 K, at no pressure. Most compositions were cooled more slowly, but those like this one then tend to crystallise. 1 more of this film's cells was dropped for beginning to crystallise. r²SCAN relaxed the cells to zero pressure, though a cube keeps a shear stress of about 1 GPa, and aged them: it put a vacancy (neutral, and +2) or a proton at each O, or a hydride beside each metal atom, relaxed, undid that and relaxed again, and kept any form that was over 0.04 eV lower with no O–O or metal–metal bond. A wider search can still find lower ones. A sputtered or ALD film isn't made so, and its structure may differ.", "known_errors": "At 34 sites r²SCAN's search was repeated with twice the effort and another seed. Of their 60 forms, 49 kept their energy within 0.05 eV. Seven came out lower, by up to 0.4 eV (about 30% of r²SCAN's gap), and four higher, by up to 0.75. Forms in five compositions were relaxed again in cells eight times as large, in r²SCAN at the lower cutoff and with no new search. Some bare vacancies then gave their electrons to the band, and fell by 0.4 to 1.5 eV (30% of r²SCAN's gap or more), so the small cell can hold forms that a film wouldn't. They were all three neutral ones whose filled level lay within 0.3 eV of the conduction edge, three of 13 from there to 0.7, and seven of nine at +1 within 0.6, but none of 13 deeper forms. With electrons kept at the defect, 39 levels moved by 0.05 eV (root mean square; 4% of that gap), and 81 formation energies by 0.06, but 20 others, in which more than five atoms move over 0.5 Å, by 0.18 (15%). At the same structures, 16 r²SCAN levels differed in VASP by 0.04 eV, and 40 formation energies by 0.07 (root mean squares; 3 and 5% of the gap). From each method's conduction edge, 29 levels lay on average 0.57 eV higher in r²SCAN than in the RPA with G₀W₀'s edge, and 0.40 higher in HSE06 (19 and 14% of G₀W₀'s gap). DD-PBE0's and HISS's differed from the RPA's by 2 and 5% of it (root mean squares), though their gaps are 17% wider. Where the ionised vacancy barely stays at its site, how far it settles depends on the search. ", "lab_check": "We found no measured thermodynamic level or formation energy of this defect in an amorphous film, so those and their trends with composition are unchecked. In crystalline ZnO, each method makes the vacancy deep, with no stable +1 charge, as is observed. Its filled level's depth there was 32% (1.0 eV) less than its absorption peak's energy in HSE06, which misses our bar of 0.8 eV, and 9 to 11% less in DD-PBE0 and HISS. With no bar set, 53 neutral vacancies' filled levels in amorphous InGaZnO₄ were compared with the mean optical depths of states in two sorts of transistor, which were put down to vacancies only by comparison with DFT. On average HSE06's were 17 and 31% too shallow, DD-PBE0's 36 and 13% too deep, and HISS's within 15%. HSE06's gap of amorphous InGaZnO₄ is 21% under measured ones, and DD-PBE0's and HISS's are 8 to 9% over.", "cell": {"atoms": "In60 Ga6 Zn6 O105", "side_Å": 13.24, "film's_density_g/cm³": 6.57}, "site": "cell 3, site 87 (In4), an O that was chosen at random, apart from its cell's others", "that_O_in_the_perfect_film": {"its_metals_(and_how_many_O_each_has)": "In at 2.11 Å (5 O), In at 2.18 Å (6 O), In at 2.20 Å (5 O), In at 2.44 Å (7 O)", "Bader_charge_e": -1.3, "electron's_potential_energy_over_the_mean_at_O_eV": 0.02, "atoms_within_3.5_Å_xyz": "O 0.00 0.00 0.00; In 1.27 0.14 -1.68; In 0.91 0.30 1.97; In -1.55 -1.14 -1.06; In -0.99 2.20 -0.38; O 0.19 2.25 1.50; O -2.27 0.76 -1.63; O -0.30 -0.71 -2.80; O 0.19 1.92 -2.32; O 1.68 -2.17 -1.32; O 2.20 -1.54 1.59; O -2.94 -1.21 0.48; Ga 1.65 -2.89 0.39; O 2.85 1.18 1.38; O -0.38 -0.82 3.26"}, "cell's_gap_eV": {"r²SCAN": 0.88, "HSE06": 1.93, "DD-PBE0": 2.62, "HISS": 2.84, "HSE06, relaxed": 2.02}, "calculated_static_permittivity_in_the_correction": 14.6, "charges": [{"charge": "+2", "starting_structures": "28, of which 6 went to another place or bonding", "has_settled_at_another_O_site": {"its_metals_(and_how_many_O_each_has)": "Zn at 1.98 Å (5 O), In at 2.13 Å (6 O), In at 2.15 Å (6 O), In at 2.22 Å (7 O)", "Bader_charge_e": -1.28, "electron's_potential_energy_over_the_mean_at_O_eV": 0.34}, "from_the_chosen_site_Å": 2.71, "film's_change": {"furthest_move": "O by 2.26 Å", "move_over_0.5_Å": "4 O", "bonds_broken": "2 In–O and 1 Zn–O", "bonds_made": "3 In–O"}, "atoms_within_3.5_Å_xyz": "O -0.09 1.31 -0.76; Zn 1.77 0.77 -0.81; In -1.52 1.20 1.12; O -0.09 -1.82 -1.33; In 0.79 -2.08 0.53; In -1.29 -0.10 -1.91; O -2.53 -0.20 -0.10; O 2.60 -1.00 -0.16; O 1.49 -0.99 2.20; O 0.19 2.18 2.02; O -1.22 -0.11 2.77; Ga -0.60 3.22 -1.05", "formation_energy_eV": {"r²SCAN": 0.96, "HSE06": 0.93, "DD-PBE0": 1.55, "HISS": 1.85, "HSE06, relaxed": 1.04}, "of_which_the_images'_correction_in_r²SCAN_eV": 0.3, "formation_energy_at_the_chosen_site,_before_it_settles_eV": {"r²SCAN": 2.52, "HSE06": 2.61, "DD-PBE0": 3.23, "HISS": 3.65}}, {"charge": "+1", "starting_structures": "4, of which 4 gave electrons to the conduction band", "no_form": "r²SCAN found none here, and the hybrids weren't tried."}, {"charge": "0", "starting_structures": "33, of which 8 gave electrons to the conduction band", "trapped_electrons": {"of_the_highest_filled_level": "In with 4 O has 22% (and gains 0.65 e), In with 5 O has 8% (and gains 0.23 e)", "closest_of_those_metals": "In–In at 3.31 Å, against 3.67 in the perfect film"}, "film's_change": {"furthest_move": "In by 0.52 Å", "move_over_0.5_Å": "1 In", "bonds_made": "1 In–O"}, "atoms_within_3.5_Å_xyz": "In 1.17 0.08 -1.29; In 0.98 0.28 2.01; O 0.15 2.12 1.40; In -1.04 2.34 -0.43; In -1.93 -1.29 -1.38; O -0.31 -0.72 -2.65; O -2.26 0.79 -1.57; O 0.19 1.92 -2.25; O 1.69 -2.20 -1.24; O -2.84 -1.17 0.49; O 2.22 -1.56 1.63; O -0.37 -0.84 3.24; Ga 1.66 -2.94 0.45; O 2.91 1.19 1.43", "trapped_electrons'_Kohn–Sham_level_eV": {"r²SCAN": 0.09, "HSE06": -0.19, "DD-PBE0": -0.78, "HISS": -0.45, "HSE06, relaxed": -0.45}, "formation_energy_eV": {"r²SCAN": 3.44, "HSE06": 3.22, "DD-PBE0": 3.27, "HISS": 3.71, "HSE06, relaxed": 3.2}}], "level_(+2/0)_from_the_conduction_edge_eV": {"r²SCAN": 1.24, "HSE06": 1.14, "DD-PBE0": 0.86, "HISS": 0.93, "HSE06, relaxed": 1.08}, "stable_charge_at_the_conduction_edge,_before_any_hop": {"r²SCAN": "+2", "HSE06": "+2", "DD-PBE0": "+2", "HISS": "+2", "HSE06, relaxed": "+2"}, "those_methods_agree_on_it": true, "levels_with_every_charge_at_the_chosen_site_eV": {"(+2/0)": {"r²SCAN": 0.46, "HSE06": 0.3, "DD-PBE0": 0.02, "HISS": 0.03}}, "notes": ["At charge 0, in r²SCAN and HSE06, the highest filled level lies over the conduction edge or within 0.3 eV of it, so in a larger cell the band may take its electrons.", "At charge 0, r²SCAN's search found a way under 0.2 eV high on which it gives electrons to the conduction band."], "note_on_the_runs": "A run of rough relaxations has up to four, with the time of all and the steps of the longest.", "run_times": ["rough r²SCAN relaxations of a search, in our DFT code, 23 runs (176 to 177 atoms): 65 to 490 s each on 8 vCPUs (AMD EPYC, Intel Xeon).", "relaxations with a learned potential, and not DFT, 2 runs (176 atoms): 7 to 8 s each on one shared H100.", "r²SCAN relaxation and single point, in our DFT code, 4 runs (176 to 177 atoms): 213 to 362 s each on 8 vCPUs (AMD EPYC).", "single points in HSE06, DD-PBE0, HISS, with the search for lower states, in our DFT code, 4 runs (176 to 177 atoms): 38 to 40 s each on one H200.", "HSE06 relaxation and single point, in our DFT code, 4 runs (176 to 177 atoms): 21 to 25 s each on one H200.", "rough r²SCAN relaxations of a search, in our DFT code (176 atoms): 723 s on 4 vCPUs (Intel Xeon).", "the molecule O₂ in each method, in our DFT code (2 atoms): 82 s on one H200.", "r²SCAN force constants by finite differences, in our DFT code (177 atoms): 305 s on 8 vCPUs (AMD EPYC).", "single points in r²SCAN, HSE06, DD-PBE0, HISS, with the search for lower states, in our DFT code (177 atoms): 129 s on one H200.", "single points in HSE06, with the search for lower states, in our DFT code (177 atoms): 39 s on one H200."]}